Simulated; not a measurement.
{"formula": "Ra2RhNbO6", "space_group": "Fm-3m", "property": "band gap", "method": {"name": "HSE06, without phonons or spin–orbit coupling, but for the values that name the coupling", "program": "dft", "known_error": "In our tests on 13 compounds of Ru, Rh or Os without moments, to which it gave under 2.3 eV, HSE06's gap was always wider than the measured one, by 0.35 eV on average."}, "notes": ["If this gap lies between the filled and the empty d levels of Rh, excitations within that shell can absorb light far below it.", "The change that spin–orbit coupling makes to the gap is from HSE06 made self-consistent with it.", "The remaining notes are on the crystal's structure and ground state.", "Nearly all the compounds of Ra from which the hull is built are copies of like elements' compounds, so a missing competing phase is likelier than usual."], "structure": {"cell": {"a": 8.201}, "sites": [["Ra", "8c", 0.25, 0.25, 0.25], ["Rh", "4a", 0, 0, 0], ["Nb", "4b", 0.5, 0.5, 0.5], ["O", "24e", 0.2552, 0, 0]], "relaxed_in": "r²SCAN", "starting_structure": "a guess, made by putting other elements into another crystal's structure, with its cell estimated from like compounds, by learned potentials and a fit to DFT's volumes"}, "values": {"band_gap_eV": 2.67, "gap_type": "direct", "valence_top_at": "X", "conduction_bottom_at": "X", "least_direct_gap_eV": 2.67, "band_gap_with_spin_orbit_eV": 2.61, "least_direct_gap_with_spin_orbit_eV": 2.61}, "ground_state": {"method": "r²SCAN", "program": "dft", "energy_above_hull_meV_per_atom": 0, "band_gap_eV": 1.23, "band_gap_with_spin_orbit_eV": 1.17, "magnetic_order": "none"}, "notes_on_the_results": {"notes": ["The conduction bands are as low at Γ, to within 0.01 eV."]}, "run_times": {"this_property": ["HSE06 single point with band energies, 2 runs (10 atoms): 8 s (3×3×3 k-mesh, bands at 1 k-point) and 21 s (5×5×5 k-mesh, bands at 3 k-points) on 16 vCPUs (Intel Xeon).", "HSE06+SOC single point with band energies (10 atoms, 3×3×3 k-mesh, bands at 1 k-point): 74 s on 32 vCPUs (Intel Xeon).", "Together these used 47 vCPU-minutes."]}}